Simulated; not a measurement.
{"material": "amorphous Ba₀.₆Y₀.₄O₁.₂ on SiGe₃", "family": "amorphous insulators on silicon, germanium and other cubic channels", "design": {"channel": "SiGe3", "host": "Ba", "guest": "Y", "share": 0.4, "nitrogen": 0}, "what": "one cell of amorphous Ba₀.₆Y₀.₄O₁.₂", "formula": "Ba24Y16O48", "method": "Quenched from the melt with the learned potential PET-MAD, which also gave the vibrations, and relaxed with its cell in r²SCAN (our DFT code). The gap with vibrations is from one snapshot, so its difference from the gap at rest is noisy. A gap is at Γ. It passes over one filled level for every 20 anions, and up to as many empty ones that are spread over fewer than ten atoms. The optical permittivity is from r²SCAN in VASP.", "check_against_measurements": {"summary": "This method failed its check, against internal photoemission from one group on 12 channels and photoemission from seven groups on silicon. Between channels, a change in the insulator's conduction edge over the channel's valence edge was 0.68 eV off (root mean square), where 0.5 was allowed and predicting no change gives 0.70. A change of insulator was 0.69 eV off for electrons, against 0.64, and 0.87 for holes, against 0.92. Without silica, both were about twice as far off as predicting no change. Against internal photoemission, the conduction edges of insulators other than silica lay 0.5 eV too low on silicon, on average, and 0.5 eV too high on germanium. Barriers for holes were 0.7 eV too high on average, and Al₂O₃'s and HfO₂'s on silicon 0.9 to 2.3 eV too high. Nine of the alloy channels weren't compared, SiGe among them. The channel's gap, which the barrier for electrons subtracts, is unchecked, as are the density, the permittivity and the bonds.", "properties": {}}, "caveats": ["By our own rule, a cell is partly crystallised if its cations' strongest Bragg peak is over half a perfect crystal's. Glassy ones have 0.15 to 0.4 of it, and some lie between.", "The hybrid's gaps of these glasses can miss those of real films by about 2 eV either way. Silica's is 9.9 eV against a measured 8.9 (Afanas'ev and Stesmans, 2000)."], "quench_ps": 13.8, "partly_crystallised": false, "density_g_cm3": 4.884, "optical_permittivity_zz": 3.454, "gap_ev": {"r2scan": 2.401, "hse06": 3.221, "dielectric_dependent_pbe0": 4.253, "dielectric_dependent_pbe0_with_vibrations": 4.204}, "cations": {"Ba": {"anions_around": 4.917, "median_bond_angstrom": 2.651}, "Y": {"anions_around": 5.188, "median_bond_angstrom": 2.249}}, "largest_force_left_ev_angstrom": 0.04, "structure_from_learned_potential": {"lattice_angstrom": [[12.417, 0.0, 0.0], [0.0, 12.417, 0.0], [0.0, 0.0, 12.417]], "sites_fractional": [["O", 0.9133, 0.5418, 0.272], ["O", 0.2998, 0.2805, 0.9792], ["O", 0.4829, 0.3298, 0.132], ["Ba", 0.9798, 0.2055, 0.1742], ["O", 0.3695, 0.0091, 0.8529], ["Ba", 0.2538, 0.559, 0.9143], ["O", 0.9673, 0.8984, 0.9034], ["O", 0.2343, 0.3928, 0.3189], ["Y", 0.9479, 0.0707, 0.8557], ["Ba", 0.6779, 0.4008, 0.1202], ["O", 0.3858, 0.6285, 0.3153], ["Y", 0.2301, 0.6867, 0.1852], ["O", 0.0977, 0.3864, 0.1048], ["Ba", 0.0306, 0.6935, 0.4578], ["O", 0.4164, 0.4583, 0.4932], ["Ba", 0.9737, 0.226, 0.5711], ["Y", 0.5644, 0.7884, 0.6295], ["O", 0.4547, 0.9799, 0.2804], ["Ba", 0.76, 0.6799, 0.2278], ["Ba", 0.4285, 0.468, 0.6972], ["O", 0.7039, 0.7111, 0.5681], ["O", 0.3089, 0.1024, 0.5308], ["O", 0.6949, 0.4342, 0.3371], ["O", 0.9886, 0.7774, 0.6493], ["O", 0.1438, 0.6038, 0.3128], ["Y", 0.7857, 0.8478, 0.9339], ["O", 0.4489, 0.7018, 0.7291], ["Ba", 0.5759, 0.5709, 0.4417], ["O", 0.1171, 0.126, 0.8558], ["O", 0.6564, 0.2834, 0.9429], ["O", 0.2278, 0.4169, 0.7477], ["Ba", 0.61, 0.6153, 0.8778], ["O", 0.9072, 0.1948, 0.9814], ["Ba", 0.2729, 0.7741, 0.6287], ["Y", 0.4734, 0.3175, 0.9376], ["Y", 0.4203, 0.8075, 0.3267], ["O", 0.1031, 0.696, 0.0622], ["O", 0.396, 0.7545, 0.1106], ["Y", 0.699, 0.2603, 0.3597], ["Y", 0.0911, 0.4925, 0.674], ["O", 0.0976, 0.0435, 0.1646], ["Y", 0.2957, 0.3531, 0.1429], ["Ba", 0.698, 0.2988, 0.7272], ["Y", 0.8649, 0.4401, 0.4135], ["O", 0.2426, 0.8257, 0.2977], ["O", 0.6377, 0.5931, 0.088], ["Y", 0.4883, 0.1495, 0.2019], ["Ba", 0.5814, 0.8827, 0.1169], ["Ba", 0.2925, 0.1608, 0.7326], ["O", 0.9538, 0.5281, 0.5341], ["Ba", 0.8252, 0.5896, 0.6861], ["Ba", 0.084, 0.319, 0.8954], ["Ba", 0.0106, 0.878, 0.1062], ["O", 0.5435, 0.1936, 0.3671], ["O", 0.3109, 0.5332, 0.1185], ["Ba", 0.958, 0.573, 0.0123], ["O", 0.9854, 0.3581, 0.7103], ["Ba", 0.3579, 0.2726, 0.428], ["Ba", 0.828, 0.9123, 0.6198], ["Y", 0.4723, 0.6064, 0.1553], ["Y", 0.0336, 0.7545, 0.8138], ["Ba", 0.4956, 0.032, 0.495], ["Ba", 0.2302, 0.0262, 0.3179], ["Ba", 0.5687, 0.0414, 0.8298], ["O", 0.6528, 0.4841, 0.7134], ["O", 0.4842, 0.2576, 0.7679], ["O", 0.9007, 0.0808, 0.6883], ["Ba", 0.3815, 0.8183, 0.9004], ["O", 0.1914, 0.6016, 0.5553], ["Y", 0.7357, 0.1527, 0.0236], ["O", 0.0487, 0.571, 0.8274], ["O", 0.2076, 0.7541, 0.8146], ["O", 0.4572, 0.4868, 0.9155], ["O", 0.7884, 0.2901, 0.5042], ["Ba", 0.248, 0.0825, 0.009], ["O", 0.4502, 0.8209, 0.5002], ["O", 0.5698, 0.0818, 0.0621], ["O", 0.981, 0.3286, 0.3537], ["O", 0.5718, 0.7245, 0.274], ["Y", 0.072, 0.4519, 0.2628], ["O", 0.7696, 0.0243, 0.9057], ["O", 0.6088, 0.8316, 0.9103], ["Y", 0.2798, 0.5368, 0.4136], ["O", 0.6204, 0.9501, 0.6476], ["O", 0.8501, 0.6933, 0.8737], ["O", 0.7558, 0.2088, 0.1995], ["O", 0.3192, 0.1837, 0.213], ["O", 0.8027, 0.835, 0.1047]]}, "structure_after_r2scan": {"lattice_angstrom": [[12.212, 0.281, -0.202], [0.281, 12.924, 0.048], [-0.202, 0.048, 11.828]], "sites_fractional": [["O", 0.8939, 0.4978, 0.2337], ["O", 0.2948, 0.286, 0.9668], ["O", 0.4842, 0.3166, 0.1345], ["Ba", 0.9835, 0.2138, 0.185], ["O", 0.3773, 0.0127, 0.8669], ["Ba", 0.2702, 0.5784, 0.912], ["O", 0.9657, 0.8964, 0.8965], ["O", 0.2425, 0.4002, 0.3136], ["Y", 0.9431, 0.0696, 0.8679], ["Ba", 0.6951, 0.4072, 0.1198], ["O", 0.3845, 0.6453, 0.3295], ["Y", 0.2311, 0.691, 0.1838], ["O", 0.1031, 0.3877, 0.1011], ["Ba", 0.0383, 0.7022, 0.4565], ["O", 0.4251, 0.452, 0.4895], ["Ba", 0.0, 0.221, 0.5815], ["Y", 0.5732, 0.8081, 0.6662], ["O", 0.4478, 0.9789, 0.2772], ["Ba", 0.7617, 0.6705, 0.2349], ["Ba", 0.398, 0.4241, 0.6915], ["O", 0.7081, 0.7328, 0.5954], ["O", 0.2787, 0.0938, 0.5185], ["O", 0.6869, 0.4408, 0.3462], ["O", 0.989, 0.7767, 0.6483], ["O", 0.1344, 0.6025, 0.3004], ["Y", 0.7884, 0.8434, 0.9303], ["O", 0.4517, 0.6955, 0.7316], ["Ba", 0.5853, 0.5685, 0.4928], ["O", 0.107, 0.1315, 0.8508], ["O", 0.66, 0.2795, 0.9414], ["O", 0.198, 0.3482, 0.6559], ["Ba", 0.6001, 0.5972, 0.8593], ["O", 0.9025, 0.2022, 0.9842], ["Ba", 0.2821, 0.7586, 0.6199], ["Y", 0.4768, 0.3065, 0.9383], ["Y", 0.4202, 0.813, 0.3362], ["O", 0.1068, 0.7034, 0.0437], ["O", 0.3921, 0.7544, 0.1083], ["Y", 0.6773, 0.2731, 0.37], ["Y", 0.0822, 0.4788, 0.6486], ["O", 0.0817, 0.044, 0.1577], ["Y", 0.2986, 0.3595, 0.1384], ["Ba", 0.7451, 0.3093, 0.7235], ["Y", 0.8646, 0.4273, 0.4126], ["O", 0.2307, 0.8255, 0.3007], ["O", 0.6362, 0.5926, 0.0881], ["Y", 0.4787, 0.1523, 0.2091], ["Ba", 0.581, 0.8923, 0.1187], ["Ba", 0.2801, 0.1487, 0.728], ["O", 0.9494, 0.5414, 0.5112], ["Ba", 0.8382, 0.602, 0.6882], ["Ba", 0.0758, 0.3193, 0.8908], ["Ba", 0.0088, 0.8759, 0.1151], ["O", 0.5303, 0.1911, 0.3817], ["O", 0.3216, 0.5396, 0.1238], ["Ba", 0.9707, 0.5672, 0.015], ["O", 0.9492, 0.3758, 0.7038], ["Ba", 0.3305, 0.2718, 0.4449], ["Ba", 0.8307, 0.9235, 0.6201], ["Y", 0.4799, 0.6172, 0.1708], ["Y", 0.0427, 0.7523, 0.8226], ["Ba", 0.4858, 0.0329, 0.5027], ["Ba", 0.2259, 0.024, 0.3211], ["Ba", 0.5733, 0.0599, 0.8285], ["O", 0.6653, 0.4903, 0.685], ["O", 0.4683, 0.243, 0.7619], ["O", 0.8896, 0.0946, 0.6961], ["Ba", 0.3876, 0.8275, 0.9015], ["O", 0.1948, 0.5881, 0.5558], ["Y", 0.7347, 0.1549, 0.0391], ["O", 0.0766, 0.5583, 0.8148], ["O", 0.2174, 0.7606, 0.8154], ["O", 0.458, 0.4678, 0.8978], ["O", 0.7984, 0.2866, 0.5005], ["Ba", 0.2454, 0.0931, 0.0147], ["O", 0.4501, 0.8349, 0.5166], ["O", 0.5713, 0.087, 0.0704], ["O", 0.0072, 0.3301, 0.3772], ["O", 0.5742, 0.7383, 0.2749], ["Y", 0.0721, 0.4493, 0.2658], ["O", 0.772, 0.0192, 0.9321], ["O", 0.6172, 0.8273, 0.8645], ["Y", 0.2877, 0.5356, 0.4082], ["O", 0.628, 0.9651, 0.6466], ["O", 0.8697, 0.6941, 0.8815], ["O", 0.7574, 0.2204, 0.2166], ["O", 0.3053, 0.1911, 0.2144], ["O", 0.7981, 0.8256, 0.1117]]}, "run_times": ["r²SCAN and HSE06 on the channel's crystal in our DFT code (8 atoms): 227 s on 16 vCPUs (AMD EPYC).", "melt, quench and vibrations of the glass with PET-MAD, 6 runs (88 atoms): 1,200 to 1,798 s each on 4 vCPUs (AMD EPYC).", "r²SCAN relaxation of the glass in our DFT code, 6 runs (88 atoms): 262 to 971 s each on 16 vCPUs (AMD EPYC, Intel Xeon).", "levels of the glass in our DFT code, once with HSE06 and twice with dielectric-dependent PBE0, 6 runs (88 atoms): 263 to 503 s each on 16 vCPUs (AMD EPYC, Intel Xeon).", "melt and quench of the insulator on the channel with PET-MAD, 10 runs (214 atoms): 664 to 1,320 s each on 16 vCPUs (AMD EPYC, Intel Xeon).", "r²SCAN relaxation of the stack in our DFT code, 10 runs (214 atoms): 333 to 560 s each on 16 vCPUs (AMD EPYC, Intel Xeon)."]}